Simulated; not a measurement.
{"formula": "Bi2SnS4", "space_group": "C2/m", "property": "Mössbauer parameters", "of": {"nucleus": "119Sn"}, "method": {"name": "r²SCAN+rVV10", "program": "dft", "known_error": "In our tests its isomer shifts missed 27 measured ones by 0.12 mm/s on average, and its splittings were typically a quarter off, and too large for tin(II)."}, "notes": ["The parameters are for atoms at rest. Velocities are for the γ ray of 23.87 keV. The splitting has the sign of eQVzz, for the excited level's tabulated quadrupole moment Q of −132 mb (Stone, IAEA, INDC(NDS)-0833, 2021). A site's number counts its element's sites in the structure's order.", "The isomer shift is against CaSnO₃ or SnO₂, from the density at the nucleus by a straight line that is fitted to the measured shifts of 27 sites. How well it ranks similar crystals hasn't been tested.", "Spin–orbit coupling is left out, which can move the gradients at and beside Bi and Sn. In our tests it moved some heavy elements' by next to nothing, and Bi's in Bi₂Se₃ by over half.", "The remaining notes are on the crystal's structure and ground state.", "The ground state's two gaps alone don't show whether spin–orbit coupling has inverted the bands.", "Without spin–orbit coupling, the gap in r²SCAN+rVV10 of a compound of Pb, Bi or Po can be far wider than the real one, as it is in PbTe and Bi₂Te₃.", "With spin–orbit coupling a gap in r²SCAN+rVV10 is usually too narrow, unless the bands are inverted, so it needn't be nearer the real one than the gap without."], "caution": "The crystal's structure or ground state is in some doubt; see the notes after the results.", "structure": {"cell": {"a": 13.392, "b": 3.996, "c": 14.952, "beta": 116.84}, "sites": [["Bi", "4i", 0.2103, 0, 0.3654], ["Bi", "4i", 0.3456, 0, 0.145], ["Sn", "2a", 0, 0, 0], ["Sn", "2c", 0, 0, 0.5], ["S", "4i", -0.0005, 0, 0.8117], ["S", "4i", 0.1905, 0, 0.6931], ["S", "4i", 0.3308, 0, 0.9591], ["S", "4i", 0.389, 0, 0.5583]], "relaxed_in": "r²SCAN+rVV10", "starting_structure": "a calculated one from the Open Quantum Materials Database"}, "values": {"sites": {"Sn1": {"isomer_shift_mm_per_s": 3.92, "quadrupole_splitting_mm_per_s": 0.45, "Vzz_1e21_V_per_m2": -5.44, "asymmetry": 0.11, "Vzz_axis": "at 12° to its shortest bond (to S)"}, "Sn2": {"isomer_shift_mm_per_s": 3.83, "quadrupole_splitting_mm_per_s": 0.28, "Vzz_1e21_V_per_m2": -3.32, "asymmetry": 0.09, "Vzz_axis": "at 76° to its shortest bond (to S)"}}, "mean_isomer_shift_mm_per_s": 3.88}, "ground_state": {"method": "r²SCAN+rVV10", "program": "dft", "energy_above_hull_meV_per_atom": 45, "magnetic_order": "none"}, "notes_on_the_results": {"notes": ["By Löwdin's projections, Sn1's valence shell holds 1.89 s and 1.62 p electrons, of which the p orbital along the axis of Vzz holds 0.57 electrons, and the two across it 0.52 each on average; Sn2's valence shell holds 1.88 s and 1.64 p electrons, of which the p orbital along the axis of Vzz holds 0.57 electrons, and the two across it 0.53 each on average. These counts move charge from anions to cations, so they compare only between sites with like neighbours, and to about 0.03 electron. In our tests an imbalance of under 0.2 electron followed the gradient poorly. In a few test crystals an s electron was worth about +3.6 mm/s of shift, and a p electron −0.4.", "The remaining notes are on the crystal's structure and ground state.", "Another structure of this formula, one built by analogy with a form of PbBi₂S₄, in space group Pnma, lies 23 meV per atom below the crystal."]}, "run_times": {"this_property": ["r²SCAN+rVV10 single point with electric field gradients (14 atoms, 135 k-points): 14 s on 16 vCPUs (AMD EPYC).", "r²SCAN+rVV10 single point (14 atoms, 135 k-points): 16 s on 16 vCPUs (AMD EPYC).", "Together these used 8.0 vCPU-minutes."]}}